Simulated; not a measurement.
{"formula": "KMgAuSe2", "space_group": "Cmme", "property": "relaxed structure and formation energy", "method": {"name": "r²SCAN+rVV10", "program": "dft"}, "notes": ["A learned potential took the relaxation's first steps, and DFT finished it. No distortion of lower symmetry was looked for, except any that an order of spins or orbitals brings, so the crystal may be unstable against one.", "The values with spin–orbit coupling rest on a further run, with no atom moved. All the others leave it out.", "The hull is built from a list of measured and predicted phases of these elements, in the same method. Most of those were relaxed by a learned potential and then loosely by DFT, which in a few left the potential's cell as it was.", "In our tests the cohesive energies of 22 transition metals missed by 0.4 eV per atom on average, and a compound carries its elements' errors in proportion.", "The formation energy is relative to bcc K, hcp Mg, fcc Au and trigonal Se.", "Our list of phases has no other structure of this formula, so none was compared.", "The gap in r²SCAN+rVV10 is typically 20 to 30% too narrow, by our tests.", "With spin–orbit coupling a gap in r²SCAN+rVV10 is usually too narrow, so it needn't be nearer the real one than the gap without."], "values": {"formation_energy_eV_per_atom": -1.056, "energy_above_hull_meV_per_atom": 16, "cohesive_energy_eV_per_atom": 3.45, "band_gap_eV": 2.37, "gap_is_direct": false, "least_direct_gap_eV": 2.41, "density_g_per_cm3": 5.24, "volume_Å3_per_atom": 26.51, "magnetic_order": "none", "formation_energy_with_spin_orbit_eV_per_atom": -1.046, "band_gap_with_spin_orbit_eV": 2.18, "least_direct_gap_with_spin_orbit_eV": 2.22, "dimensions_of_bonding": 3, "is_polar": false, "nearest_neighbours_Å": {"Au–Se": 2.43, "Mg–Se": 2.61, "K–Se": 3.38}, "neighbours": {"K": "8 Se (2 at 3.38, 2 at 3.52 and 4 at 3.73 Å) and 2 Au at 3.75 Å [distorted KSe₈ cube]", "Mg": "4 Se at 2.61 Å [MgSe₄ tetrahedron, angles 99 to 126°]", "Au": "2 Se at 2.43 Å (180° apart)", "Se": "1 Au at 2.43 Å, 2 Mg at 2.61 Å and 4 K (1 at 3.38, 1 at 3.52 and 2 at 3.73 Å)"}, "shortest_distances_of_other_pairs_Å": {"Mg–Mg": 3.21, "Au–Au": 3.21, "Mg–Au": 3.34}, "lowest_mixture_of_other_formulas": [{"formula": "KAuSe", "space_group": "Cmcm", "share_of_atoms": 0.6, "formation_energy_eV_per_atom": -0.803, "structure_is_from": "the Materials Project"}, {"formula": "MgSe", "space_group": "Fm-3m", "share_of_atoms": 0.4, "formation_energy_eV_per_atom": -1.473, "structure_is_from": "the Materials Project"}], "energy_above_that_mixture_meV_per_atom": 16}, "structure": {"cell": {"a": 6.426, "b": 14.112, "c": 5.847}, "sites": [["K", "4g", 0, 0.25, 0.2842], ["Mg", "4a", 0.25, 0, 0], ["Au", "4d", 0, 0, 0.5], ["Se", "8m", 0, 0.1198, 0.7985]], "relaxed_in": "r²SCAN+rVV10", "before_relaxation": {"source": "a calculated one, made by putting other elements into a structure from the Materials Project or the Crystallography Open Database and relaxing it with the learned potential PET-OMat", "space_group": "Cmme", "cell": {"a": 6.617, "b": 14.147, "c": 6.062}, "sites": [["K", "4g", 0, 0.25, 0.286], ["Mg", "4a", 0.25, 0, 0], ["Au", "4d", 0, 0, 0.5], ["Se", "8m", 0, 0.117, 0.7991]]}}, "notes_on_the_results": {"notes": ["Through its 4 Se, Mg shares edges with 2 Mg. That count leaves out K and Au.", "No moments survive from a start with parallel spins.", "The band gap is indirect, from Γ to a point near k = (0, 0, 0.1). At their nearest, the two edges' k-points lie 0.11 Å⁻¹ apart. The least direct gap lies at a point near k = (0, 0, 0.09). Here k is in the reciprocal axes of the conventional cell."], "on_the_method": {"known_error": "On compounds with a large volume per atom in our tests, it missed measured formation enthalpies by 0.06 eV per atom and volumes by 1.7% on average. Its competing phases and elements may have used any of our builds. Put on one zero, their energies agreed within 0.13 meV per atom in nine of ten, but about one magnetic run in fifty ended in another state."}}, "run_times": {"relaxation_and_ground_state": ["The learned potential PET-MAD, first guess at the structure, which DFT may not use (10 atoms): 9 s on 4 vCPUs (Intel Xeon).", "r²SCAN+rVV10 single point, 3 runs (10 atoms): from 7 s (24 k-points) to 23 s (36 k-points, spin-polarised) on 4 vCPUs (Intel Xeon), summing to 52 s.", "r²SCAN+rVV10 relaxation (10 atoms, 36 k-points, 5 steps): 16 s on 4 vCPUs (Intel Xeon).", "r²SCAN+rVV10 single point with band energies (10 atoms, 36 k-points, bands at 63 k-points): 4 s on 16 vCPUs (AMD EPYC).", "r²SCAN+rVV10 single point with band energies, 3 runs (10 atoms, 36 k-points): from 8 s (bands at 7 k-points) to 20 s (bands at 26 k-points) on 4 vCPUs (Intel Xeon), summing to 39 s.", "r²SCAN+rVV10+SOC single point with band energies, 2 runs (10 atoms, 24 k-points): 8 s (with a search for the band edges over many further k-points) and 15 s (bands at 10 k-points) on 16 vCPUs (Intel Xeon).", "Together these used 15 vCPU-minutes."]}}